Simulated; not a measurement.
{"formula": "Rb2LaNdS4", "space_group": "P2/m", "property": "refractive index and optical absorption", "method": {"name": "r²SCAN+rVV10 by independent particles, moved to HSE06's gap, without excitons, local fields, phonons or spin–orbit coupling", "program": "our DFT code", "known_error": "We have no test with 4f electrons held in the core, and in our tests on 54 other crystals with direct gaps over 1.2 eV, it missed the refractive index measured below the gap by 3% on average."}, "notes": ["The 4f electrons of Nd are held in the core, so every transition from or to them is missing, and the real crystal can absorb light below these onsets. r²SCAN+rVV10 misplaces the f levels of La, so the transitions from or to them are unreliable.", "The onsets share the error of HSE06's gap. In our tests on six semiconductors with 4f electrons in the core, HSE06's gap was narrower than the measured one, mostly an edge of absorption, by 0.35 eV on average and by up to 0.6.", "The remaining notes are on the crystal's structure and ground state.", "Nd is calculated as trivalent, with its 4f electrons held in the core, so their moment and levels are left out. Its PAW file is pslibrary's, regenerated with an added f projector that was set by agreement with VASP.", "The gap in r²SCAN+rVV10 is usually too narrow, but the 4f levels that are left out, above all Pr's and Tb's, can really lie inside a wide gap, and make the real one narrower still."], "values": {"refractive_index_at_long_wavelengths": 2.14, "electronic_permittivity": 4.59, "refractive_index_at_589_nm": 2.25, "refractive_index_at_589_nm_by_polarisation": {"perpendicular to the ab plane": 2.16, "along a": 2.29, "along b": 2.29}, "birefringence_at_long_wavelengths": 0.105, "birefringence_at_589_nm": 0.132, "abbe_number": 14, "onset_of_direct_absorption_at_1_per_μm_eV": 3.56, "onset_above_band_gap_eV": 0.28, "onset_of_direct_absorption_at_10_per_μm_eV": 3.73, "direct_absorption_at_589_nm_per_μm": 0, "efficiency_of_an_ideal_solar_cell_0.5_μm_thick_by_direct_absorption_percent": 1.1}, "structure": {"cell": {"a": 7.352, "b": 4.244, "c": 8.002, "beta": 107.82}, "sites": [["Rb", "1a", 0, 0, 0], ["Rb", "1e", 0.5, 0.5, 0], ["La", "1f", 0, 0.5, 0.5], ["Nd", "1g", 0.5, 0, 0.5], ["S", "2m", 0.2375, 0, 0.7009], ["S", "2n", 0.2702, 0.5, 0.2999]], "relaxed_in": "r²SCAN+rVV10", "starting_structure": "a calculated one from the Alexandria database"}, "ground_state": {"method": "r²SCAN+rVV10", "program": "our DFT code", "energy_above_hull_meV_per_atom": 1, "magnetic_order_without_4f_moments": "none"}, "notes_on_the_results": {"notes": ["Every transition is moved up by 0.58 eV, which makes the least direct gap 3.29 eV, as in HSE06. That is also its band gap, to within 0.02 eV.", "The transition across r²SCAN+rVV10's least direct gap, at Γ, is weak: its Kane energy 2|p|²/m is 0.03 eV, as a mean over polarisations. That is summed over the 2 transitions within about 0.03 eV of the lowest. The first transition at that point whose mean Kane energy is 1 eV or more lies 0.35 eV higher.", "The polarisations' onsets lie close together: their spread, from where one reaches 1 per μm to where all do, is 0.06 eV.", "Up to 10 eV, the mean ε₂, smoothed by 0.1 eV, has peaks of 5.0 at 4.5 eV, 4.5 at 5.2 eV and 7.3 at 7.0 eV."]}, "run_times": {"this_property": ["Our DFT code, HSE06 single point with band energies (8 atoms, 48 k-points, bands at 6 k-points): 73 s on 16 vCPUs (Intel Xeon).", "Our DFT code, r²SCAN+rVV10 single point with independent-particle optics (8 atoms, 72 k-points, 36-point k-mesh for the optics, 92 bands, k·p interpolation between the k-points): 52 s on 4 vCPUs (Intel Xeon).", "Our DFT code, r²SCAN+rVV10 single point with independent-particle optics (8 atoms, 72 k-points, 1 k-point for the optics, 36 empty bands): 25 s on 4 vCPUs (Intel Xeon).", "Together these used 25 vCPU-minutes."]}}